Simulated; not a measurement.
{"formula": "La17Al4Si9N33", "space_group": "F-43m", "property": "elastic stiffness", "method": {"name": "r²SCAN, from the stresses under strains of about 1% with the atoms relaxed, at 0 K", "program": "dft", "known_error": "In our tests of r²SCAN on semiconductors and insulators without moments, the bulk modulus was typically 6% from the measured one (167 crystals), and the shear modulus 4%, mostly too high (57)."}, "notes": ["The constants are the independent ones, in Voigt's notation.", "The first three moduli are a polycrystal's, as Hill's means of Reuss's and Voigt's bounds, and they give the sound speeds and the Debye temperature. The hydrostatic bulk modulus is a single crystal's, in the limit of zero pressure. The minimum conductivity is Cahill's estimate of what vibrations alone would carry in the same solid fully disordered, at high temperature, and isn't the crystal's.", "An elastically stable crystal can still have unstable vibrations.", "The remaining notes are on the crystal's structure and ground state.", "The gap in r²SCAN is typically 20 to 30% too narrow, by our tests."], "values": {"bulk_modulus_GPa": 146, "shear_modulus_GPa": 66.6, "young_modulus_GPa": 173, "poisson_ratio": 0.3, "elastically_stable": true, "elastic_constants_GPa": {"C11": 233, "C12": 103, "C44": 67.4}, "density_g_per_cm3": 5.79, "hydrostatic_bulk_modulus_GPa": 146, "bulk_modulus_bounds_GPa": [146, 146], "shear_modulus_bounds_GPa": [66.6, 66.6], "universal_anisotropy_index": 0.0, "bulk_over_shear_modulus": 2.2, "young_moduli_along_x_y_z_GPa": [171, 171, 171], "linear_compressibilities_along_x_y_z_per_TPa": [2.28, 2.28, 2.28], "longitudinal_sound_speed_km_per_s": 6.37, "transverse_sound_speed_km_per_s": 3.39, "mean_sound_speed_km_per_s": 3.79, "debye_temperature_K": 463, "minimum_lattice_thermal_conductivity_W_per_m_K": 1.2}, "structure": {"cell": {"a": 15.404}, "sites": [["La", "4a", 0, 0, 0], ["La", "16e", 0.8373, 0.8373, 0.8373], ["La", "24f", 0.2423, 0, 0], ["La", "24g", 0.0421, 0.25, 0.25], ["Al", "16e", 0.4294, 0.4294, 0.4294], ["Si", "4c", 0.25, 0.25, 0.25], ["Si", "16e", 0.1172, 0.1172, 0.1172], ["Si", "16e", 0.6151, 0.6151, 0.6151], ["N", "4b", 0.5, 0.5, 0.5], ["N", "16e", 0.1849, 0.1849, 0.1849], ["N", "16e", 0.6797, 0.6797, 0.6797], ["N", "48h", 0.1387, 0.1387, 0.0092], ["N", "48h", 0.1382, 0.1382, 0.5051]], "relaxed_in": "r²SCAN", "starting_structure": "a calculated one from the Materials Project"}, "ground_state": {"method": "r²SCAN", "program": "dft", "energy_above_hull_meV_per_atom": 3, "magnetic_order": "none"}, "run_times": {"this_property": ["r²SCAN relaxation in a fixed cell for the elastic constants, 3 runs (63 atoms, 3×3×3 k-mesh): from 39 s (3 steps) to 2.0 min (5 steps) on 16 vCPUs (Intel Xeon), summing to 4.3 min."]}}